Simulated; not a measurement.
{"formula": "RbLuO2", "space_group": "R-3m", "property": "point defect", "of": {"defect": "N on O's site"}, "method": {"name": "r²SCAN supercell at one k-point, searched from several starting structures in PBEsol, corrected for its size, and set against HSE06's band edges", "program": "VASP 6.6.1, with our DFT code for the band edges and the permittivity, and pydefect 0.10.1 for the correction", "known_error": "Twenty-four acceptors' levels were 0.26 eV from measured ones on average, and mostly too deep; formation energies were 0.5 eV off for Schottky and Frenkel pairs, nearly all in halides, and a like calculation of neutral oxygen vacancies was 0.8 eV off."}, "notes": ["Charges from +3 to −1 were calculated, in a supercell of 48 atoms whose images lie 9.6 Å apart. There, at one mean-value k-point, away from Γ, VASP relaxed 17 defect structures with PBEsol, and then, with r²SCAN, the best at each charge that the defect held. A relaxation stops, often at its first step in the second functional, once it is predicted to gain under 4 meV more in the first or 8 meV in the second, and that gain is counted. One that runs out of steps may have up to 50 meV left. The size correction (after Kumagai and Oba) uses a static permittivity of 9.8 to 16.7 by axis.", "Each charge's spin was chosen at a k-point that splits degenerate levels, and in PBEsol unless another came close there, so a higher one may be the true one. Only the nearest neighbours are listed, so longer bonds may be left out.", "The remaining notes are on the crystal's structure and ground state.", "The gap in r²SCAN is typically 20 to 30% too narrow, by our tests."], "caution": "Some of these results are doubtful; see the notes after them.", "values": {"stable_charges": null, "transition_levels": null, "formation_energy_with_fermi_level_at_valence_band_top_eV": null, "formation_energy_with_fermi_level_in_mid_gap_eV": null}, "structure": {"cell": {"a": 3.4, "c": 19.464}, "sites": [["Rb", "3a", 0, 0, 0], ["Lu", "3b", 0, 0, 0.5], ["O", "6c", 0, 0, 0.2246]], "relaxed_in": "r²SCAN", "starting_structure": "a measured one from the Crystallography Open Database"}, "ground_state": {"method": "r²SCAN", "program": "our DFT code", "energy_above_hull_meV_per_atom": 0, "magnetic_order": "none"}, "notes_on_the_results": {"notes": ["The band edges are HSE06's, by our DFT code, 5.0 eV apart. Aligned by the mean electrostatic potential, HSE06's valence-band top lies 0.94 eV below r²SCAN's, and its conduction-band bottom 0.29 eV above r²SCAN's, whose gap is 3.78 eV with the supercell's settings. Unless it is said below, a deep level stays put while those edges move, so its depth changes by that edge's shift.", "The defect's levels aren't settled, since r²SCAN puts Lu's 4f levels so high that they make much of the valence-band top, and would take a hole that belongs elsewhere.", "What follows is what came out all the same, and none of it is settled. As the Fermi level rises through the gap, the defect's charge goes from +3 to +2, then +1, then 0, then −1. (+3/+2) lies 0.23 eV above the valence-band top and 4.78 eV below the conduction-band bottom. (+2/+1) lies 0.48 eV above the valence-band top and 4.54 eV below the conduction-band bottom. (+1/0) lies 1.27 eV above the valence-band top and 3.75 eV below the conduction-band bottom. (0/−1) lies 2.30 eV above the valence-band top and 2.72 eV below the conduction-band bottom.", "At a charge of −1, it has 3 Lu at 2.21 Å and 3 Rb at 2.88 Å, where O had 3 Lu at 2.26 Å and 3 Rb at 2.89 Å. At a charge of 0, with one unpaired electron and 72% of the atoms' spin on one N, it has 3 Lu at 2.32 Å and 3 Rb at 2.89 Å, where O had 3 Lu at 2.26 Å and 3 Rb at 2.89 Å. At a charge of +1, with two unpaired electrons and 66% of the atoms' spin on one N, it has 3 Lu at 2.37 to 2.42 Å, 1 O at 2.90 Å and 3 Rb at 2.92 to 2.96 Å, where O had 3 Lu at 2.26 Å, 3 Rb at 2.89 Å and 1 O at 2.99 Å. At a charge of +2, with three unpaired electrons and 51% of the atoms' spin on one N, it has 3 Lu at 2.39 Å, 3 O at 2.88 Å and 3 Rb at 3.00 Å, where O had 3 Lu at 2.26 Å, 3 Rb at 2.89 Å and 3 O at 2.99 Å. At a charge of +3, with two unpaired electrons and 49% of the atoms' spin on one N, it has 1 O at 1.35 Å and 2 Lu at 2.25 Å, where O had 3 Lu at 2.26 Å and 3 Rb at 2.89 Å (of which 3 Rb are now 3.09 to 3.57 Å away and 1 Lu is now 2.67 Å away), and lies 0.8 Å off the site, and one O atom has moved 0.9 Å towards the defect's site.", "Formation energy, not settled: 2.04 eV with the Fermi level in mid-gap (0.27 eV at the valence-band top and −0.47 eV at the conduction-band bottom), under the conditions of growth that favour the defect most, with chemical potentials, counted from the elements at 0 K, of −1.03 eV for N and −4.27 eV for O, in equilibrium with N₂ gas at 1000 K and 1 bar, elemental Rb and solid Lu₂O₃ from the Materials Project. Where the energy is below zero, the defect would form until it had moved the Fermi level.", "At a charge of 0 the defect can capture an electron from the conduction-band bottom, which frees 2.72 eV. Its luminescence isn't settled, since its levels aren't, so these numbers are only for information. The atoms then move, by 2.6 amu^½ Å in mass-weighted distance, and give 0.99 eV to phonons, so the emission peaks at 1.74 eV. Of that relaxation, 0.43 eV is the correction for the cell's size, mostly for the ions' polarisation beyond it. The motion and its forces are only those within the cell. By the forces that set off that motion, the phonons' mean energy is 41 meV, and so the Huang–Rhys factor is 24. That makes the band 0.47 eV wide at half its height in the cold, and 0.58 eV at 300 K. The two states' parabolas cross 0.76 eV up, which is the classical barrier to capture without light. Any error in HSE06's gap passes into these energies.", "That near the valence-band top, and at so high a charge, (+3/+2) may not lie in the gap at all, given the error of the correction for the cell's size.", "Another form of this crystal is 2 meV per atom lower, so this one may be unstable to a distortion that this supercell can't hold."]}, "run_times": {"this_property": ["Our DFT code, r²SCAN single point (4 atoms, 196 k-points): 6 s on 4 vCPUs (Intel Xeon).", "Our DFT code, HSE06 single point with band energies (4 atoms, 100 k-points, bands at 1 k-point): 11 s on 16 vCPUs (Intel Xeon).", "Our DFT code, r²SCAN single point with band energies (4 atoms, 432 k-points, bands at 4 k-points): 5 s on 4 vCPUs (Intel Xeon).", "Our DFT code, r²SCAN DFPT Γ-point phonons, permittivity and Born charges with their ground state (4 atoms, 196 k-points, further k-points of its own for the field's response): 21 s on 4 vCPUs (AMD EPYC).", "pydefect, finite-size charge corrections, 21 runs: 2 to 3 s each on 4 vCPUs, summing to 43 s.", "Its runs, timed or not, include those on the perfect crystal, and any on an element, but not those behind its hull of competing phases."]}}